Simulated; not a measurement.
{"formula": "KBPO4F", "space_group": "Cc", "property": "lattice thermal conductivity", "of": {"temperature_K": 300}, "method": {"name": "the phonons' Boltzmann equation with three-phonon, four-phonon and isotope scattering, and wave-like tunnelling between branches, on forces from r²SCAN", "program": "Our DFT code, phono3py 4.13 and FourPhonon 1.3, with our own scripts for the force constants", "known_error": "In our test of r²SCAN near 300 K on 44 crystals that are bonded in three dimensions, it lay typically 13% above single crystals' measured values and 50% above polycrystals', and one in ten was off by a factor of 2."}, "notes": ["The crystal is taken as perfectly ordered, and any mixing of its elements on one kind of site, as in a solid solution, would usually lower the conductivity, and greatly if their masses differ widely.", "The conductivity is a mean over directions, for the perfect lattice as it is at 0 K, whether or not that survives to this temperature.", "The force constants were fitted to the forces in 142 randomly displaced supercells, with Born charges found by perturbation theory in our DFT code with r²SCAN.", "The strongest bonds set the cubic forces' share, which says little of a loosely held atom.", "The carriers' medians are weighted by the heat that each mode carries, and that of the free path needn't be the product of the other two. These medians follow whichever modes still carry the heat, so more scattering can raise them.", "The carriers' speed along a direction is only its part that way, and the figures that name no direction are of the mean.", "Branches are counted from the lowest at each wavevector.", "The phonons' mesh has 462 wavevectors, and a listed mode's share of the heat is that of all its equivalent wavevectors together. The modes nearest Γ also stand for the longer waves that the mesh misses, so their shares, and those of the lowest frequencies, depend on the mesh. The four-phonon rates are sampled at random, so the lifetime and share of a mode that is scattered mostly that way can be far off.", "Tunnelling between branches is in the conductivity, and is left out of the shares of the heat and of the medians.", "An element's sites are numbered in the order in which the structure lists them.", "Wavevectors q are in the reciprocal axes of the conventional cell.", "The remaining notes are on the crystal's structure and ground state.", "The gap in r²SCAN is typically 20 to 30% too narrow, by our tests."], "values": {"conductivity_W_per_m_K": 3.0, "conductivity_by_axis_W_per_m_K": {"a": 4.3, "b": 4.0, "c": 0.87}, "isotopically_pure_conductivity_W_per_m_K": 3.1, "conductivity_in_100_nm_grains_W_per_m_K": 2.6, "conductivity_by_axis_within_one_100_nm_grain_W_per_m_K": {"a": 3.7, "b": 3.5, "c": 0.76}, "frequency_below_which_heat_is_carried_in_100_nm_grains_cm-1": {"50%": 213, "90%": 562}, "percent_of_heat_by_the_lowest_three_branches_in_100_nm_grains": 29, "lattice_thermal_diffusivity_mm2_per_s": 1.5, "isochoric_heat_capacity_MJ_per_m3_K": 1.99, "heat_carriers": {"median_free_path_nm": 3.7, "median_speed_km_per_s": 2.7, "median_lifetime_ps": 1.6, "percent_of_heat_capacity_that_carries_half_the_heat": 7.4}, "heat_carriers_along_the_best_direction": {"median_speed_km_per_s": 2.4, "median_lifetime_ps": 1.5, "percent_of_heat_capacity_that_carries_half_the_heat": 4.6}, "heat_carriers_along_the_worst_direction": {"median_speed_km_per_s": 1.9, "median_lifetime_ps": 4.2, "percent_of_heat_capacity_that_carries_half_the_heat": 0.33}, "frequency_below_which_heat_is_carried_cm-1": {"50%": 122, "90%": 548}, "percent_of_heat_by_frequency_cm-1": {"0 to 100": 47, "100 to 200": 8, "200 to 300": 13, "300 to 400": 11, "400 to 500": 7, "500 to 600": 9, "600 to 700": 3, "over 700": 2}, "percent_of_heat_by_branch": {"1": 7, "2": 15, "3": 16, "4": 4, "5": 5, "6": 2, "7 to 48": 52}, "modes_that_carry_the_most_heat": [{"branch": 3, "at": "q = (1/11, 0, 0)", "equivalent_wavevectors": 2, "frequency_cm-1": 40, "speed_km_per_s": 5.1, "lifetime_ps": 31, "percent_of_heat": 4.3}, {"branch": 3, "at": "q = (0, 1/7, 0)", "equivalent_wavevectors": 2, "frequency_cm-1": 40, "speed_km_per_s": 6.2, "lifetime_ps": 20, "percent_of_heat": 3.1}, {"branch": 3, "at": "q = (1/11, 1/7, 0)", "equivalent_wavevectors": 4, "frequency_cm-1": 58, "speed_km_per_s": 5.1, "lifetime_ps": 11, "percent_of_heat": 2.5}, {"branch": 2, "at": "q = (1/11, 0, 0)", "equivalent_wavevectors": 2, "frequency_cm-1": 28, "speed_km_per_s": 3.8, "lifetime_ps": 32, "percent_of_heat": 2.5}, {"branch": 2, "at": "q = (0, 1/7, 0)", "equivalent_wavevectors": 2, "frequency_cm-1": 25, "speed_km_per_s": 4.0, "lifetime_ps": 33, "percent_of_heat": 2.2}, {"branch": 2, "at": "q = (1/11, 1/7, 0)", "equivalent_wavevectors": 4, "frequency_cm-1": 33, "speed_km_per_s": 3.2, "lifetime_ps": 24, "percent_of_heat": 2.2}, {"branch": 2, "at": "q = (0, 1/7, 1/3)", "equivalent_wavevectors": 4, "frequency_cm-1": 38, "speed_km_per_s": 3.1, "lifetime_ps": 13, "percent_of_heat": 1.4}, {"branch": 5, "at": "q = (1/11, 1/7, −1/3)", "equivalent_wavevectors": 4, "frequency_cm-1": 67, "speed_km_per_s": 5.0, "lifetime_ps": 3.2, "percent_of_heat": 0.8}], "heat_capacity_weighted_anharmonic_linewidth_percent_of_frequency": 2.6, "cubic_forces_at_classical_thermal_displacements_percent_of_harmonic": 13, "four_phonon_percent_of_heat_carrying_phonons_scattering": 16, "tunnelling_percent_of_conductivity": 10}, "structure": {"cell": {"a": 4.303, "b": 7.906, "c": 12.104, "beta": 90.33}, "sites": [["K", "4a", 0, 0.1511, 0], ["B", "4a", 0.096, 0.1602, 0.6992], ["P", "4a", 0.089, 0.4832, 0.7798], ["O", "4a", 0.2401, 0.3203, 0.7312], ["O", "4a", 0.3383, 0.0315, 0.6915], ["O", "4a", 0.3538, 0.3824, 0.2774], ["O", "4a", 0.4724, 0.0308, 0.3946], ["F", "4a", 0.4706, 0.3261, 0.0907]], "relaxed_in": "r²SCAN", "starting_structure": "a calculated one from the Materials Cloud three-dimensional crystals database, as copied in the data set Massive Atomic Diversity"}, "ground_state": {"method": "r²SCAN", "program": "our DFT code", "energy_above_hull_meV_per_atom": 0, "magnetic_order": "none"}, "notes_on_the_results": {"notes": ["The conductivity would be 23% higher without four-phonon scattering, and unchanged in the relaxation-time approximation.", "Our own correction for the longest sound waves, which phono3py's mesh samples poorly, gives 7% of the conductivity.", "The grains' walls are taken to scatter every phonon. The conductivity in grains includes 0.29 W/(m K) of tunnelling, which was calculated again with the walls' scattering added to the modes' widths. The values by axis within one grain include tunnelling.", "Tunnelling isn't calculated again for the mean values without four-phonon scattering and with one isotope of each element, but is held at 0.29 W/(m K).", "By the fitted force constants, the lowest optical mode at Γ is 58 cm⁻¹, moving the atoms mostly along b, with 53% of its kinetic energy on O (15% on O1 and 14% on O2), 25% on P and 11% on F; and the lowest mode of the waves that double the cell, at q = (0, 0, 1/2), is 35 cm⁻¹, with 43% of its kinetic energy on O (12% on O2 and 11% on O3), 21% on P, 17% on K and 11% on F. Under 40 cm⁻¹ the fit can be off by tens of cm⁻¹, and can hide a weak instability. A mode can be low because its atoms are heavy, so these shares needn't show which atom is held most loosely.", "A separate calculation of its harmonic spectrum, by frozen waves, found no imaginary mode at its own wavevectors.", "The remaining notes are on the crystal's structure and ground state.", "An estimate puts this formula's other structure higher. It rests on a stored DFT result in VASP's r²SCAN, shifted by a fit to the scale of our DFT code's r²SCAN. Only the shift depends on a structure that a learned potential relaxed."]}, "run_times": {"this_property": ["Drawing of randomly displaced supercells: 2 s on 4 vCPUs (Intel Xeon).", "Our DFT code, r²SCAN single point, 132 runs: from 11 s (48 atoms, 3 k-points) to 22 s (80 atoms, 3 k-points) on 4 vCPUs (AMD EPYC), summing to 38 min.", "Our DFT code, r²SCAN single point, 14 runs: from 5 s (80 atoms, 4 k-points) to 12 s (80 atoms, 8 k-points) on 16 vCPUs (AMD EPYC), summing to 1.9 min.", "Our DFT code, r²SCAN DFPT permittivity and Born charges with their ground state (16 atoms, 48 k-points, further k-points of its own for the field's response): 12 s on 16 vCPUs (AMD EPYC).", "phono3py and FourPhonon, phonon Boltzmann transport with three-phonon scattering and randomly sampled four-phonon processes, after a fit of force constants to given forces (16 atoms, 462 three-phonon q-points): 12 min on 16 vCPUs (AMD EPYC).", "Together these used 6.4 vCPU-hours."]}}